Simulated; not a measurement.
{"formula": "Hf2Pt2GaSb", "space_group": "I-42d", "property": "piezoelectric response", "method": {"name": "r²SCAN, from the Berry phases and stresses of strained cells, the Born charges and the vibrations at Γ, at 0 K", "program": "dft", "known_error": "In our tests of r²SCAN on three crystals like wurtzite, d₃₃ was 2 to 20% from the measured one, and a soft crystal's coefficients, or those whose electrons' and atoms' parts largely cancel, can be much further off."}, "notes": ["The coefficients are the independent ones of one domain, in Voigt's notation, with x along a and y in the plane of a and b. e is for a held strain, and d for a free crystal. Both change sign in the inverted crystal.", "The values leave out spin–orbit coupling.", "The remaining notes are on the crystal's structure and ground state.", "In an intermetallic compound, boride, carbide or silicide of a transition metal, the gap in r²SCAN can be too wide as well as too narrow.", "With spin–orbit coupling a gap in r²SCAN is usually too narrow, so it needn't be nearer the real one than the gap without."], "values": {"largest_longitudinal_e_C_per_m2": 0.26, "largest_longitudinal_d_pC_per_N": 1.6, "largest_shear_d_pC_per_N": 3.0, "size_of_hydrostatic_d_pC_per_N": 0.0, "largest_longitudinal_g_mV_m_per_N": 9.5, "largest_thickness_coupling_k2_percent": 0.2, "largest_shear_thickness_coupling_k2_percent": 0.4, "largest_clamped_film_e31f_C_per_m2": 0.24, "largest_harvesting_figure_GPa": 0.35, "e_C_per_m2": {"e14": -0.24, "e36": -0.2}, "d_pC_per_N": {"d14": -3.0, "d36": -2.6}, "elastic_constants_GPa": {"C11": 224, "C12": 120, "C13": 118, "C33": 222, "C44": 79.8, "C66": 79.6}}, "structure": {"cell": {"a": 6.26, "c": 12.493}, "sites": [["Hf", "8c", 0, 0, 0.2443], ["Pt", "8d", 0.245, 0.25, 0.125], ["Ga", "4a", 0, 0, 0], ["Sb", "4b", 0, 0, 0.5]], "relaxed_in": "r²SCAN", "starting_structure": "a calculated one from the Open Quantum Materials Database"}, "ground_state": {"method": "r²SCAN", "program": "dft", "energy_above_hull_meV_per_atom": 0, "magnetic_order": "none"}, "notes_on_the_results": {"notes": ["The longitudinal e is largest in size along (x, y, z) = (0.58, 0.58, 0.58), at −0.26 C/m². Of that, +0.07 comes from the electrons with the atoms held, and −0.33 from the atoms' shifts, to which the vibration at 160 cm⁻¹ (55% Hf, 24% Ga and 14% Pt, by kinetic energy) gives −0.29.", "A plate's most nearly longitudinal thickness vibration has a coupling k² of up to 0.2%, with the plate's normal along (x, y, z) = (0.58, 0.58, 0.58). Along it, the static permittivity with the cell held is 19.3, and the stiffness against stretching is 260 GPa. A shear thickness vibration's k² is up to 0.4%, with the normal along the lattice's [110]. Its motion is along (x, y, z) = (0.00, 0.00, 1.00), with an e of 0.24 C/m² in size and a stiffness at zero field of 79.8 GPa. The static permittivity along that normal is 19.2.", "In a film that its substrate holds in the plane, the transverse coefficient e₃₁,f, which is the charge on its faces for a stretch in the plane, is up to 0.24 C/m² in size, with the film's normal along (x, y, z) = (0.52, 0.67, 0.53). With that normal, e₃₁,f is +0.24 C/m² for a stretch along (x, y, z) = (−0.64, −0.10, 0.76), against +0.19 for one across that. Of the +0.24, −0.06 comes from the electrons with the atoms held, and +0.30 from the atoms' shifts, to which the vibration at 160 cm⁻¹ (55% Hf, 24% Ga and 14% Pt, by kinetic energy) gives +0.36. The harvesting figure e₃₁,f²/ε is up to 0.35 GPa, with the normal along (x, y, z) = (0.52, 0.67, 0.53), where the film's relative permittivity is 19.3.", "In size, the largest longitudinal d is 1.6 pC/N, along (x, y, z) = (0.58, 0.58, 0.58). The largest voltage coefficient g of a plate with electrodes on its faces, which is d over the free crystal's permittivity, both along its normal, is 9.5 mV m/N, along (x, y, z) = (0.58, 0.58, 0.58). The largest shear coefficient of any cut is 3.0 pC/N in size, with the field along a, and the shear in the plane normal to the field. The crystal isn't polar, so an equal pressure on all sides gives no polarisation."]}, "run_times": {"this_property": ["r²SCAN DFPT Γ-point phonons, permittivity and Born charges with their ground state (12 atoms, 5×5×5 k-mesh, further k-points of its own for the field's response): 1.8 min on 16 vCPUs (AMD EPYC).", "r²SCAN single point with Berry-phase polarisation, 3 runs (12 atoms, 6×6×6 k-mesh): 33 to 50 s each on 4 vCPUs (AMD EPYC), summing to 2.2 min.", "r²SCAN single point with Berry-phase polarisation, 2 runs (12 atoms, 6×6×6 k-mesh): 21 to 23 s each on 16 vCPUs (AMD EPYC).", "Together these used 49 vCPU-minutes."]}}